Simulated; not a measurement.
{"formula": "La3Ga3Al", "space_group": "C2/m", "property": "plasma frequency and Fermi velocity", "method": {"name": "r²SCAN", "program": "The DFT code and BoltzTraP2 26.3.1", "known_error": "In our tests on 28 metals, its plasma frequencies missed the measured ones by 13% in the median and were mostly too high, most of all in the magnets Fe and FeSn, at 1.7 and 2.6 times the measured."}, "notes": ["BoltzTraP2 interpolated the bands from 1256 irreducible k-points. The sums over the Fermi surface are at 300 K, without spin–orbit coupling. The plasma frequency is Drude's, unscreened. All electrons are taken to have one mean free path λ, which isn't calculated. Correlations that make electrons heavier are left out.", "These are the figures of the magnetic order that is given, and can change much with that order.", "The remaining notes are on the crystal's structure and ground state.", "r²SCAN can give a metal moments that are too large, or that the real one lacks, and can choose the wrong order."], "values": {"plasma_frequency_eV": 1.8, "rms_fermi_velocity_1e5_m_per_s": 2.42, "resistivity_times_mean_free_path_1e-16_ohm_m2": 41.3, "lowest_plasma_frequency_eV": 1.51, "highest_plasma_frequency_eV": 1.98, "resistivity_times_mean_free_path_along_best_axis_1e-16_ohm_m2": 33.9, "resistivity_times_mean_free_path_along_worst_axis_1e-16_ohm_m2": 53.9, "spin_polarisation_of_current_percent": -2}, "structure": {"cell": {"a": 11.666, "b": 4.501, "c": 14.777, "beta": 109.94}, "sites": [["La", "4i", 0.0222, 0, 0.3853], ["La", "4i", 0.1053, 0, 0.9217], ["La", "4i", 0.242, 0, 0.2251], ["Ga", "4i", 0.3477, 0, 0.4565], ["Ga", "4i", 0.4003, 0, 0.9243], ["Ga", "4i", 0.4629, 0, 0.7683], ["Al", "4i", 0.2704, 0, 0.6084]], "relaxed_in": "r²SCAN", "starting_structure": "a calculated one from the Alexandria database"}, "ground_state": {"method": "r²SCAN", "program": "dft", "energy_above_hull_meV_per_atom": 21, "magnetic_order": "ferromagnetic"}, "notes_on_the_results": {"notes": ["The plasma frequency is 1.98 eV at 9° from the normal to the ab plane, 1.87 along b and 1.51 at 9° from a, with a root mean square of 1.80.", "The resistivity times λ is 33.9 × 10⁻¹⁶ Ω m² at 6° from the normal to the ab plane, 40.7 along b and 53.9 at 6° from a, with a harmonic mean of 41.3.", "The mean plasma frequency is 1.26 eV for the majority spin and 1.28 eV for the minority spin, which add in squares. In these sums the two spins have 0.34 and 0.22 states per eV and atom, with root-mean-square velocities of 2.18 and 2.76 × 10⁵ m/s. With one relaxation time, the current's spin polarisation is 2%, in favour of the minority spin."]}, "run_times": {"this_property": ["r²SCAN single point with band energies, 8 runs (14 atoms, 288 k-points, spin-polarised): from 57 s (bands at 69 k-points) to 1.9 min (bands at 320 k-points) on 16 vCPUs (AMD EPYC), summing to 14 min.", "BoltzTraP2, band interpolation and Boltzmann transport, 4 runs (14 atoms): from 3 s (17 bands, 69 irreducible k-points) to 9 s (18 bands, 1,256 irreducible k-points) on 4 vCPUs (Intel Xeon), summing to 19 s.", "Together these used 3.7 vCPU-hours."]}}